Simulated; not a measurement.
{"formula": "Y3AlC3", "space_group": "Pmma", "property": "plasma frequency and Fermi velocity", "method": {"name": "r²SCAN+rVV10", "program": "The DFT code and BoltzTraP2 26.3.1", "known_error": "In our tests on 28 metals, its plasma frequencies missed the measured ones by 13% in the median and were mostly too high, most of all in the magnets Fe and FeSn, at 1.7 and 2.6 times the measured."}, "notes": ["BoltzTraP2 interpolated the bands from 945 irreducible k-points. The sums over the Fermi surface are at 300 K, without spin–orbit coupling. The plasma frequency is Drude's, unscreened. All electrons are taken to have one mean free path λ, which isn't calculated. Correlations that make electrons heavier are left out."], "values": {"plasma_frequency_eV": 3.28, "rms_fermi_velocity_1e5_m_per_s": 5.07, "resistivity_times_mean_free_path_1e-16_ohm_m2": 24.5, "lowest_plasma_frequency_eV": 2.33, "highest_plasma_frequency_eV": 3.78, "resistivity_times_mean_free_path_along_best_axis_1e-16_ohm_m2": 19.4, "resistivity_times_mean_free_path_along_worst_axis_1e-16_ohm_m2": 45.8}, "structure": {"cell": {"a": 7.03, "b": 3.566, "c": 9.96}, "sites": [["Y", "2e", 0.25, 0, 0.0425], ["Y", "4j", 0.009, 0.5, 0.3013], ["Al", "2e", 0.25, 0, 0.4935], ["C", "2e", 0.25, 0, 0.2915], ["C", "4j", 0.0087, 0.5, 0.9343]], "relaxed_in": "r²SCAN+rVV10", "starting_structure": "a calculated one from the Materials Project"}, "ground_state": {"method": "r²SCAN+rVV10", "program": "dft", "energy_above_hull_meV_per_atom": 0, "magnetic_order": "none"}, "notes_on_the_results": {"notes": ["The plasma frequency is 3.78 eV along b, 3.54 along a and 2.33 along c, with a root mean square of 3.28.", "The resistivity times λ is 19.4 × 10⁻¹⁶ Ω m² along b, 20.3 along a and 45.8 along c, with a harmonic mean of 24.5."]}, "run_times": {"this_property": ["r²SCAN+rVV10 single point with band energies, 7 runs (14 atoms, 192 k-points): from 6 s (bands at 66 k-points) to 25 s (bands at 945 k-points) on 16 vCPUs, summing to 1.9 min.", "BoltzTraP2, band interpolation and Boltzmann transport, 4 runs (14 atoms): from 4 s (4 bands, 66 irreducible k-points) to 6 s (5 bands, 945 irreducible k-points) on 4 vCPUs (AMD EPYC), summing to 19 s.", "Together these used 32 vCPU-minutes."]}}